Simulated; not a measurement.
{"formula": "Mg2In9Sn", "space_group": "P4/mmm", "property": "electric field gradients and quadrupole couplings", "method": {"name": "r²SCAN", "program": "dft", "known_error": "In our tests on 74 crystals, 83 quadrupole couplings of various elements lay typically 10% from the measured ones, and within 25% four times in five, though small ones can be far off."}, "notes": ["The gradients are for atoms at rest. Vzz is the tensor's principal value of largest size. A coupling is the size of eQVzz/h, for the isotope's tabulated quadrupole moment Q (Stone, IAEA, INDC(NDS)-0833, 2021). A site's number counts its element's sites in the structure's order.", "Spin–orbit coupling is left out, which can move the gradients at and beside In and Sn. In our tests it moved some heavy elements' by next to nothing, and Bi's in Bi₂Se₃ by over half."], "caution": "Some of these results are doubtful; see the notes after them.", "values": {"sites": {"Mg": {"Vzz_1e21_V_per_m2": 0.08, "asymmetry": 0.0, "isotope": "25Mg", "quadrupole_coupling_size_MHz": 0.401, "highest_NQR_line_MHz": 0.12}, "In1": {"Vzz_1e21_V_per_m2": 2.87, "asymmetry": 0.0, "Vzz_axis": "along c", "isotope": "115In", "quadrupole_coupling_size_MHz": 53.6, "highest_NQR_line_MHz": 8.94}, "In2": {"Vzz_1e21_V_per_m2": 2.33, "asymmetry": 0.16, "Vzz_axis": "at right angles to c", "isotope": "115In", "quadrupole_coupling_size_MHz": 43.4, "highest_NQR_line_MHz": 7.22}, "In3": {"Vzz_1e21_V_per_m2": 5.21, "asymmetry": 0.0, "Vzz_axis": "along c", "isotope": "115In", "quadrupole_coupling_size_MHz": 97.2, "highest_NQR_line_MHz": 16.2}, "In4": {"Vzz_1e21_V_per_m2": -2.02, "asymmetry": 0.12, "Vzz_axis": "at right angles to c", "isotope": "115In", "quadrupole_coupling_size_MHz": 37.8, "highest_NQR_line_MHz": 6.29}, "Sn": {"Vzz_1e21_V_per_m2": 4.48, "asymmetry": 0.0}}}, "structure": {"cell": {"a": 4.574, "c": 14.393}, "sites": [["Mg", "2g", 0, 0, 0.3388], ["In", "1c", 0.5, 0.5, 0], ["In", "2e", 0, 0.5, 0.5], ["In", "2h", 0.5, 0.5, 0.3384], ["In", "4i", 0, 0.5, 0.1751], ["Sn", "1a", 0, 0, 0]], "relaxed_in": "r²SCAN", "starting_structure": "a calculated one from the Alexandria database"}, "ground_state": {"method": "r²SCAN", "program": "dft", "energy_above_hull_meV_per_atom": 44, "magnetic_order": "none"}, "notes_on_the_results": {"notes": ["At In2, a coarser mesh of k-points changes the gradient by 5%.", "By Löwdin's projections, In1's p orbital along the axis of Vzz holds 0.54 electrons, and the two across it 0.57 each on average; In2's p orbital along the axis of Vzz holds 0.61 electrons, and the two across it 0.76 each on average; In3's p orbital along the axis of Vzz holds 0.58 electrons, and the two across it 0.78 each on average. These counts move charge from anions to cations, so they compare only between sites with like neighbours, and to about 0.03 electron. In our tests an imbalance of under 0.2 electron followed the gradient poorly.", "At Mg and Sn, a coarser mesh of k-points may change the gradient by up to a quarter, or by 0.04 × 10²¹ V/m² where it is small."]}, "run_times": {"this_property": ["r²SCAN single point with electric field gradients (12 atoms, 588 k-points): 11 s on 16 vCPUs (AMD EPYC).", "r²SCAN single point with electric field gradients (12 atoms, 288 k-points): 27 s on 4 vCPUs (AMD EPYC).", "r²SCAN single point (12 atoms, 288 k-points): 40 s on 4 vCPUs (AMD EPYC).", "Together these used 7.4 vCPU-minutes."]}}